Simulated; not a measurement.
{"formula": "Ca(NH2SO3)2·4H2O", "space_group": "C2/c", "property": "band gap", "method": {"name": "HSE06, without phonons or spin–orbit coupling, but for the values that name the coupling", "program": "dft"}, "notes": ["Coordinates of k are in the reciprocal axes of the conventional cell."], "values": {"band_gap_eV": 6.77, "gap_type": "indirect", "valence_top_at": "zone-boundary point k = (1, 0, 0)", "conduction_bottom_at": "Γ", "least_direct_gap_eV": 6.82, "least_direct_gap_at": "Γ", "band_gap_with_spin_orbit_eV": 6.77}, "structure": {"cell": {"a": 11.687, "b": 7.492, "c": 11.261, "beta": 99.22}, "sites": [["Ca", "4e", 0, 0.0654, 0.25], ["N", "8f", 0.138, 0.3963, 0.7908], ["H", "8f", 0.0491, 0.3136, 0.4635], ["H", "8f", 0.0718, 0.3733, 0.101], ["H", "8f", 0.0853, 0.1214, 0.9932], ["H", "8f", 0.1408, 0.3094, 0.861], ["H", "8f", 0.1691, 0.4783, 0.3106], ["H", "8f", 0.1909, 0.0169, 0.9542], ["S", "8f", 0.1866, 0.3033, 0.6798], ["O", "8f", 0.02, 0.2702, 0.0889], ["O", "8f", 0.1179, 0.0754, 0.9245], ["O", "8f", 0.1252, 0.1334, 0.6602], ["O", "8f", 0.1582, 0.4275, 0.5773], ["O", "8f", 0.1874, 0.226, 0.2945]], "relaxed_in": "r²SCAN+rVV10", "starting_structure": "a calculated one from the Materials Project"}, "ground_state": {"method": "r²SCAN+rVV10", "program": "dft", "energy_above_hull_meV_per_atom": 65, "band_gap_eV": 5.5, "magnetic_order": "none"}, "notes_on_the_results": {"notes": ["Spin–orbit coupling doesn't change the gap in r²SCAN on this structure, and so is taken not to change HSE06's."], "on_the_method": {"known_error": "In our tests on 19 crystals other than halides to which it gave over 6 eV, HSE06 missed the measured gap, mostly an edge of absorption, by 0.65 eV on average, and was usually too narrow."}}, "run_times": {"this_property": ["HSE06 single point with band energies (54 atoms, 16 k-points, bands at 3 k-points): 41 s on 16 vCPUs (AMD EPYC).", "r²SCAN single point (54 atoms, 18 k-points): 17 s on 4 vCPUs (AMD EPYC).", "r²SCAN single point (54 atoms, 96 k-points): 16 s on 16 vCPUs (AMD EPYC).", "r²SCAN single point with band energies, 2 runs (54 atoms, 18 k-points): 9 s (bands at 10 k-points) and 21 s (bands at 54 k-points) on 16 vCPUs (AMD EPYC).", "r²SCAN+SOC single point with band energies (54 atoms, 18 k-points, with a search for the band edges over many further k-points): 41 s on 16 vCPUs (AMD EPYC).", "Together these used 35 vCPU-minutes.", "Of these, the runs added for a study of the band edges with spin–orbit coupling (methods run: r²SCAN, r²SCAN+SOC) used 24 vCPU-minutes.", "A calculation may also rest on runs that weren't added for it."]}}